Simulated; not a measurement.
{"title": "The resistivity that dilute Re adds to Ir", "method": "Plane-wave PAW DFT in our DFT code, at 570 eV with a Fermi–Dirac smearing of 0.1 eV. In a small cell of 64 sites, r²SCAN relaxed each defect from one or more shaken starts with no symmetry, and the lowest end was searched for lower electronic and magnetic states in each functional but LAK, which is run without spin, and only where r²SCAN finds no moment. A moment that gains under 0.01 eV is dropped. That form, and up to two within 0.2 eV of it, were then relaxed with their symmetry held in a large cell of 216 sites at the crystal's own lattice, which chose between them. The resistivity is that of a lone defect in the infinite metal, to all orders in the large cell's self-consistent potential (on 4×4×4 k-points), and is averaged over its equivalent sites and orientations. One at.% is one defect for each 100 of the crystal's atoms. PBEsol, RPBE and LAK take the same structure, scaled to their own volume of the crystal. It's the cold, dilute limit, with no phonons, clusters or Kondo effect, and with no spin–orbit coupling unless that is named.", "our tests": "In our r²SCAN tests on about ten symmetric defects in six good metals, a denser mesh or a smearing of 0.04 eV changed the resistivity by at most 2%, and a cell of half the size by at most 4% (or 5% for one very weak scatterer). On 28 impurities' places, about twice as many fresh starts of the same kinds found nothing lower by more than about 0.01 eV, but other kinds of start often did. The functionals' spread is no bound on the error. Where H, B, C, N, O, F, P, S, Cl or Ar stands for a host atom, it was also searched from farther off that site. That found a lower form or pair at about one site in five, as their records say. Other guests had that search only in a few roomy hosts. About 600 of the searched sites also had a wider search in VASP, which led to a still lower form or pair at about 4% of them, so some of the rest probably have one too.", "lab check": "This method passed its lab check on elemental metals. The main method differed from the measured residual resistivities of 67 solutes and vacancies, in 12 elemental metals, by 30% on average, where our limit for passing is 35%. The 6 vacancies were off by a factor of 1.6 on average (5 too high), and the 12 solutes in cobalt by a factor of 1.6 on average (11 too low). The worst was a magnetic solute, too low by a factor of 4.9 in r²SCAN, but within a quarter in three other functionals. The main method differed from 6 less certain values, among them Ru's only two, by a factor of 2.3 on average. We found no measurement for Rh, Ir or a compound.", "host": {"formula": "Ir", "structure": "fcc", "space group": "Fm-3m (225)", "a, b and c in r²SCAN, Å": [3.846, 3.846, 3.846]}, "defects": [{"defect": "Re on the Ir site", "the added resistivity in the dilute limit, in µΩ·cm per at.%, as a mean over directions": {"r²SCAN": 1.38, "PBEsol": 1.29, "RPBE": 1.35, "LAK": 1.54}, "the methods' range, as % of their mean": 18, "that resistivity from the small cell, in r²SCAN": {"relaxed": 1.28, "with the host's atoms left on their sites": 1.14, "relaxed, with spin–orbit coupling": 1.6}, "the relaxed defect, in r²SCAN": {"nearest atoms' distances from it, Å (and those of their sites in the perfect crystal)": ["12 Ir at 2.70 (2.72)"], "largest move of a host atom, Å": 0.02, "swelling of the crystal at a fixed number of sites, Å³, from the stress": 0.3, "Bader charge, e": 0.84}, "search": {"starts": 1}, "doubts": ["Some of these results are doubtful; see the notes after them."], "notes_on_the_results": {"doubts": ["Spin–orbit coupling, which these values lack, raises the small cell's by 25%."]}}], "series": ["The resistivity of Re in place of an atom in conductors for wiring", "The resistivity of foreign atoms on the Ir site of Ir"], "structures, in r²SCAN": {"crystal": {"primitive vectors, Å": [[0.0, 1.9228, 1.9228], [1.9228, 0.0, 1.9228], [1.9228, 1.9228, 0.0]], "atoms, Å": ["Ir 0 0 0"], "supercell, in primitive vectors": [[6, 0, 0], [0, 6, 0], [0, 0, 6]]}, "Re on the Ir site": {"place in the crystal, Å": [0.0, 0.0, 0.0], "nearest atoms, from there": ["Re 0 0 0", "Ir 1.908 1.908 0", "Ir -1.908 -1.908 0", "Ir 1.908 0 1.908", "Ir 0 -1.908 1.908", "Ir -1.908 0 -1.908", "Ir 0 1.908 -1.908", "Ir 0 1.908 1.908", "Ir -1.908 0 1.908", "Ir -1.908 1.908 0", "Ir 0 -1.908 -1.908", "Ir 1.908 0 -1.908", "Ir 1.908 -1.908 0", "Ir 0 0 3.85", "Ir 0 3.85 0", "Ir -3.85 0 0", "Ir 3.85 0 0", "Ir 0 -3.85 0", "Ir 0 0 -3.85"]}}, "run_times": ["r²SCAN relaxation of the perfect crystal in our DFT code (1 atoms): 4 s on 8 vCPUs (AMD EPYC).", "r²SCAN relaxations from several starts, without symmetry, in our DFT code (64 atoms): 628 s on 16 vCPUs (AMD EPYC).", "r²SCAN search for lower electronic states in our DFT code (64 atoms): 590 s on 16 vCPUs (AMD EPYC).", "PBEsol stresses of the perfect crystal, for its volume, in our DFT code (1 atoms): 7 s on 8 vCPUs (AMD EPYC).", "PBEsol search for lower electronic states in our DFT code (64 atoms): 137 s on 16 vCPUs (AMD EPYC).", "RPBE stresses of the perfect crystal, for its volume, in our DFT code (1 atoms): 7 s on 8 vCPUs (AMD EPYC).", "RPBE search for lower electronic states in our DFT code (64 atoms): 437 s on 16 vCPUs (AMD EPYC).", "r²SCAN relaxation in our DFT code (216 atoms): 122 s on 16 vCPUs (AMD EPYC).", "r²SCAN residual resistivity in our DFT code, 3 runs (64 to 216 atoms): 44 to 901 s each on 16 vCPUs (AMD EPYC).", "PBEsol residual resistivity in our DFT code (216 atoms): 750 s on 16 vCPUs (AMD EPYC).", "RPBE residual resistivity in our DFT code (216 atoms): 366 s on 16 vCPUs (AMD EPYC).", "LAK stresses of the perfect crystal, for its volume, in our DFT code (1 atoms): 8 s on 8 vCPUs (AMD EPYC).", "LAK residual resistivity in our DFT code (216 atoms): 405 s on 16 vCPUs (AMD EPYC).", "r²SCAN+SOC residual resistivity in our DFT code (64 atoms): 351 s on 16 vCPUs (AMD EPYC).", "r²SCAN single point on the perfect supercell in our DFT code, 2 runs (64 to 216 atoms): 8 to 52 s each on 16 vCPUs (AMD EPYC).", "PBEsol single point on the perfect supercell in our DFT code (216 atoms): 41 s on 16 vCPUs (AMD EPYC).", "RPBE single point on the perfect supercell in our DFT code (216 atoms): 55 s on 16 vCPUs (AMD EPYC).", "r²SCAN stresses of the perfect crystal, for its volume, in our DFT code (1 atoms): 6 s on 8 vCPUs (AMD EPYC)."]}